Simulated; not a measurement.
{"series": "Mn adatoms at steps of Ru", "what_changes": "the step", "about": "These values are gathered from the members' own records, and the series may have further members that aren't given here. A pair of members is compared in the methods that have both. The methods disagree on it if two put it in opposite orders, each by more than any stated margin, and it's otherwise too close to tell if one is within that margin. Signs are counted likewise. A percentage is null where the mean size is within the margin. Agreement between methods doesn't show that they're right.", "quantities": [{"quantity": "barrier for hopping along the step's foot, in eV", "methods_and_checks": ["Plane-wave PAW in the DFT code. Sites and paths were searched on a learned potential that was corrected to each member's first method, and were converged in every semilocal one, while any hybrid's values are single points. The steps lie only four to six rows apart, and wider terraces weren't tried. That, the slab's thinness and its k-mesh can each move a small value by a large part of itself. A barrier for hopping is the highest saddle on the lowest route that was found from the adatom's lowest site to a copy of it, less that site's energy. Against 5 measured barriers along steps, r²SCAN+rVV10's median error is 35% (0.27 eV), and against 10 measured Ehrlich–Schwoebel barriers it is 0.15 eV (120% of their mean size), with 0.68 eV the worst. PBEsol's are 39% and 136%, and RPBE's 30% and 98%. Always guessing the median measured value would err by 18% and 0.05 eV (44%), so both miss our marks. It was noticed afterwards that one measured descent probably counts from a trap at the step's brink. Counted so, r²SCAN+rVV10's median error falls to 0.10 eV (85%), which still misses. Real steps have kinks, at which descent can be easier."], "members": [{"member": "a B step (with a triangular microfacet) of Ru(0001)", "note": "Its own record lists a doubt.", "PBEsol": 0.331, "r²SCAN+rVV10": 0.259, "RPBE": 0.269}, {"member": "an A step (with a square microfacet) of Ru(0001)", "note": "Its own record lists a doubt.", "PBEsol": 0.577, "r²SCAN+rVV10": 0.475, "RPBE": 0.464}], "agreement": {"margin": 0.02, "all methods": {"on_each_member's_sign": {"agree": 2, "disagree": 0}, "on_each_pair's_order": {"agree": 1, "disagree": 0}}, "r²SCAN+rVV10 against PBEsol": {"on_each_member's_sign": {"agree": 2, "disagree": 0}, "on_each_pair's_order": {"agree": 1, "disagree": 0}, "mean_difference": -0.087, "mean_absolute_difference_as_percent_of_the_mean_size": 19.2, "mean_absolute_difference_in_changes_between_members_as_percent_of_their_mean_size": 12.2}, "RPBE against PBEsol": {"on_each_member's_sign": {"agree": 2, "disagree": 0}, "on_each_pair's_order": {"agree": 1, "disagree": 0}, "mean_difference": -0.0875, "mean_absolute_difference_as_percent_of_the_mean_size": 19.3, "mean_absolute_difference_in_changes_between_members_as_percent_of_their_mean_size": 20.7}}}, {"quantity": "Ehrlich–Schwoebel barrier, by a hop, in eV", "methods_and_checks": ["Plane-wave PAW in the DFT code. Sites and paths were searched on a learned potential that was corrected to each member's first method, and were converged in every semilocal one, while any hybrid's values are single points. The steps lie only four to six rows apart, and wider terraces weren't tried. That, the slab's thinness and its k-mesh can each move a small value by a large part of itself. An Ehrlich–Schwoebel barrier is the descent's saddle less that of the terrace's hop. Against 5 measured barriers along steps, r²SCAN+rVV10's median error is 35% (0.27 eV), and against 10 measured Ehrlich–Schwoebel barriers it is 0.15 eV (120% of their mean size), with 0.68 eV the worst. PBEsol's are 39% and 136%, and RPBE's 30% and 98%. Always guessing the median measured value would err by 18% and 0.05 eV (44%), so both miss our marks. It was noticed afterwards that one measured descent probably counts from a trap at the step's brink. Counted so, r²SCAN+rVV10's median error falls to 0.10 eV (85%), which still misses. Real steps have kinks, at which descent can be easier."], "members": [{"member": "a B step (with a triangular microfacet) of Ru(0001)", "note": "Its own record lists a doubt.", "PBEsol": 0.597, "r²SCAN+rVV10": 0.662, "RPBE": 0.539}, {"member": "an A step (with a square microfacet) of Ru(0001)", "note": "Its own record lists a doubt.", "PBEsol": 0.533, "r²SCAN+rVV10": 0.52, "RPBE": 0.423}], "agreement": {"margin": 0.02, "all methods": {"on_each_member's_sign": {"agree": 2, "disagree": 0}, "on_each_pair's_order": {"agree": 1, "disagree": 0}}, "r²SCAN+rVV10 against PBEsol": {"on_each_member's_sign": {"agree": 2, "disagree": 0}, "on_each_pair's_order": {"agree": 1, "disagree": 0}, "mean_difference": 0.026, "mean_absolute_difference_as_percent_of_the_mean_size": 6.9, "mean_absolute_difference_in_changes_between_members_as_percent_of_their_mean_size": 121.9}, "RPBE against PBEsol": {"on_each_member's_sign": {"agree": 2, "disagree": 0}, "on_each_pair's_order": {"agree": 1, "disagree": 0}, "mean_difference": -0.084, "mean_absolute_difference_as_percent_of_the_mean_size": 14.9, "mean_absolute_difference_in_changes_between_members_as_percent_of_their_mean_size": 81.3}}}, {"quantity": "Ehrlich–Schwoebel barrier, by exchange, in eV", "methods_and_checks": ["Plane-wave PAW in the DFT code. Sites and paths were searched on a learned potential that was corrected to each member's first method, and were converged in every semilocal one, while any hybrid's values are single points. The steps lie only four to six rows apart, and wider terraces weren't tried. That, the slab's thinness and its k-mesh can each move a small value by a large part of itself. An Ehrlich–Schwoebel barrier is the descent's saddle less that of the terrace's hop. Against 5 measured barriers along steps, r²SCAN+rVV10's median error is 35% (0.27 eV), and against 10 measured Ehrlich–Schwoebel barriers it is 0.15 eV (120% of their mean size), with 0.68 eV the worst. PBEsol's are 39% and 136%, and RPBE's 30% and 98%. Always guessing the median measured value would err by 18% and 0.05 eV (44%), so both miss our marks. It was noticed afterwards that one measured descent probably counts from a trap at the step's brink. Counted so, r²SCAN+rVV10's median error falls to 0.10 eV (85%), which still misses. Real steps have kinks, at which descent can be easier."], "members": [{"member": "a B step (with a triangular microfacet) of Ru(0001)", "note": "Its own record lists a doubt.", "PBEsol": 0.834, "r²SCAN+rVV10": 0.943, "RPBE": 0.854}, {"member": "an A step (with a square microfacet) of Ru(0001)", "note": "Its own record lists a doubt.", "PBEsol": 0.688, "r²SCAN+rVV10": 0.942, "RPBE": 0.739}], "agreement": {"margin": 0.02, "all methods": {"on_each_member's_sign": {"agree": 2, "disagree": 0}, "on_each_pair's_order": {"agree": 0, "disagree": 0, "too_close_to_tell": 1}}, "r²SCAN+rVV10 against PBEsol": {"on_each_member's_sign": {"agree": 2, "disagree": 0}, "on_each_pair's_order": {"agree": 0, "disagree": 0, "too_close_to_tell": 1}, "mean_difference": 0.181, "mean_absolute_difference_as_percent_of_the_mean_size": 23.9, "mean_absolute_difference_in_changes_between_members_as_percent_of_their_mean_size": 99.3}, "RPBE against PBEsol": {"on_each_member's_sign": {"agree": 2, "disagree": 0}, "on_each_pair's_order": {"agree": 1, "disagree": 0}, "mean_difference": 0.0355, "mean_absolute_difference_as_percent_of_the_mean_size": 4.7, "mean_absolute_difference_in_changes_between_members_as_percent_of_their_mean_size": 21.2}}}, {"quantity": "energy at the step's foot, from the terrace, in eV", "methods_and_checks": ["Plane-wave PAW in the DFT code. Sites and paths were searched on a learned potential that was corrected to each member's first method, and were converged in every semilocal one, while any hybrid's values are single points. The steps lie only four to six rows apart, and wider terraces weren't tried. That, the slab's thinness and its k-mesh can each move a small value by a large part of itself. It is negative where the step's foot binds the adatom more strongly than the terrace does. It wasn't checked against measurements."], "members": [{"member": "a B step (with a triangular microfacet) of Ru(0001)", "note": "Its own record lists a doubt.", "PBEsol": -0.608, "r²SCAN+rVV10": -0.509, "RPBE": -0.455}, {"member": "an A step (with a square microfacet) of Ru(0001)", "note": "Its own record lists a doubt.", "r²SCAN+rVV10": -0.926, "RPBE": -0.837}]}, {"quantity": "adsorption energy at the step's foot, in eV", "methods_and_checks": ["Plane-wave PAW in the DFT code. Sites and paths were searched on a learned potential that was corrected to each member's first method, and were converged in every semilocal one, while any hybrid's values are single points. The steps lie only four to six rows apart, and wider terraces weren't tried. That, the slab's thinness and its k-mesh can each move a small value by a large part of itself. An adsorption energy is from the clean slab and the free atom, and is negative where the atom binds. Against 26 measured adsorption energies of metal atoms, nearly all on metals, r²SCAN+rVV10's median error is 26% (0.53 eV; always guessing the measured median gives 15%), and it binds too strongly in 21. That misses our mark of 10%."], "members": [{"member": "a B step (with a triangular microfacet) of Ru(0001)", "note": "Its own record lists a doubt.", "PBEsol": -4.496, "r²SCAN+rVV10": -4.074, "RPBE": -3.432}, {"member": "an A step (with a square microfacet) of Ru(0001)", "note": "Its own record lists a doubt.", "PBEsol": -4.839, "r²SCAN+rVV10": -4.442, "RPBE": -3.758}], "agreement": {"margin": 0.02, "all methods": {"on_each_member's_sign": {"agree": 2, "disagree": 0}, "on_each_pair's_order": {"agree": 1, "disagree": 0}}, "r²SCAN+rVV10 against PBEsol": {"on_each_member's_sign": {"agree": 2, "disagree": 0}, "on_each_pair's_order": {"agree": 1, "disagree": 0}, "mean_difference": 0.41, "mean_absolute_difference_as_percent_of_the_mean_size": 8.8, "mean_absolute_difference_in_changes_between_members_as_percent_of_their_mean_size": 7.3}, "RPBE against PBEsol": {"on_each_member's_sign": {"agree": 2, "disagree": 0}, "on_each_pair's_order": {"agree": 1, "disagree": 0}, "mean_difference": 1.07, "mean_absolute_difference_as_percent_of_the_mean_size": 23.0, "mean_absolute_difference_in_changes_between_members_as_percent_of_their_mean_size": 5.0}}}]}